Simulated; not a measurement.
{"formula": "Bi6TeO12", "space_group": "R-3", "property": "Seebeck coefficient against doping and temperature", "of": {"carriers": "holes"}, "method": {"name": "Boltzmann equation at a constant relaxation time, on r²SCAN's bands with spin–orbit coupling", "program": "The DFT code and BoltzTraP2 26.3.1"}, "notes": ["BoltzTraP2 interpolated the bands from 215 k-points that symmetry leaves distinct, and misses further points near the edges by about 1 meV.", "Each mass is that of one parabolic band with as many holes and the same conductivity or Seebeck coefficient.", "The values without an axis are for grains of all orientations side by side.", "While one sign of carrier conducts, the coefficient depends on how the relaxation time changes with energy, and not on its length. The second set of values has scattering in proportion to the density of states, which in doped crystals missed measurements by more, nearly always falling short, and sometimes had the wrong sign.", "Doping only moves the Fermi level in the static crystal's bands, which is crude at 10²¹ per cm³. Phonon drag and polarons are left out, and whether the crystal can be so doped or so heated isn't calculated.", "The remaining notes are on the crystal's structure and ground state.", "With spin–orbit coupling a gap in r²SCAN is usually too narrow, so it needn't be nearer the real one than the gap without."], "caution": "Some of these results are doubtful; see the notes after them.", "values": {"net_doping_per_cm3": [1e+18, 1e+19, 1e+20, 1e+21], "seebeck_coefficient_microvolt_per_K": {"300 K": [663, 465, 270, 103], "600 K": [746, 548, 350, 160], "900 K": [787, 588, 390, 195]}, "seebeck_coefficient_with_scattering_by_density_of_states_microvolt_per_K": {"300 K": [596, 399, 207, 47], "600 K": [688, 489, 292, 109], "900 K": [739, 540, 343, 151]}, "seebeck_coefficient_by_axis_microvolt_per_K": {"a": {"300 K": [651, 453, 258, 89], "600 K": [739, 541, 344, 158], "900 K": [788, 589, 391, 199]}, "c": {"300 K": [680, 482, 288, 117], "600 K": [754, 556, 358, 163], "900 K": [786, 588, 389, 191]}}, "conductivity_over_relaxation_time_1e18_per_ohm_m_s": {"300 K": [0.013, 0.13, 1.3, 11], "600 K": [0.0098, 0.098, 0.97, 8.4], "900 K": [0.0073, 0.073, 0.72, 6.5]}, "conductivity_over_relaxation_time_by_axis_1e18_per_ohm_m_s": {"a": {"300 K": [0.012, 0.12, 1.2, 8.6], "600 K": [0.008, 0.079, 0.78, 6.5], "900 K": [0.0058, 0.058, 0.58, 5.1]}, "c": {"300 K": [0.017, 0.17, 1.7, 16], "600 K": [0.014, 0.14, 1.3, 12], "900 K": [0.01, 0.1, 1.0, 9.2]}}, "fermi_level_below_the_valence_band_top_eV": {"300 K": [-0.13, -0.07, -0.01, 0.08], "600 K": [-0.33, -0.21, -0.09, 0.04], "900 K": [-0.56, -0.38, -0.2, -0.01]}, "conductivity_mass_in_electron_masses": {"300 K": [2.1, 2.1, 2.1, 2.6], "600 K": [2.9, 2.9, 2.9, 3.4], "900 K": [3.9, 3.9, 3.9, 4.3]}, "seebeck_mass_in_electron_masses": {"300 K": [3.7, 3.7, 3.7, 3.7], "600 K": [3.5, 3.5, 3.5, 3.4], "900 K": [3.2, 3.2, 3.2, 3.1]}, "highest_power_factor_over_relaxation_time_1e10_W_per_m_K2_s": {"300 K": 13, "600 K": 22, "900 K": 25}, "doping_at_that_power_factor_per_cm3": {"300 K": 4e+20, "600 K": 8e+20, "900 K": 1e+21}, "seebeck_coefficient_at_that_power_factor_microvolt_per_K": {"300 K": 155, "600 K": 182, "900 K": 195}, "gap_of_these_bands_eV": 2.69}, "structure": {"cell": {"a": 10.501, "c": 9.341}, "sites": [["Bi", "18f", 0.046, 0.236, 0.6573], ["Te", "3a", 0, 0, 0], ["O", "18f", 0.0413, 0.1704, 0.8846], ["O", "18f", 0.0386, 0.1999, 0.3895]], "relaxed_in": "r²SCAN", "starting_structure": "a calculated one from the Open Quantum Materials Database"}, "ground_state": {"method": "r²SCAN", "program": "dft", "energy_above_hull_meV_per_atom": 12, "magnetic_order": "none"}, "notes_on_the_results": {"notes": ["The bands have a gap of 2.69 eV, against a gap of 2.91 eV without spin–orbit coupling.", "Within 0.3 eV of their top, the valence bands have maxima at a point near k = (0, 0, 0.9) (2 valleys), at a point near k = (0, 0, 1) (2 valleys, 0.12 eV lower) and at a point near k = (0.42, −0.37, 0.03) (6 valleys, 0.22 eV lower). Here k is in the reciprocal axes of the conventional cell. Valleys with a barrier of under 15 meV between them count as one.", "The highest power factor is sought among the dopings of 10¹⁷ to 10²¹ per cm³ that give the coefficient the carriers' own sign, and leave the Fermi level within 0.5 eV of the gap. At 900 K it is still rising at one of those limits.", "The remaining notes are on the crystal's structure and ground state.", "Without spin–orbit coupling, a wide gap in r²SCAN of an oxide of Bi is typically within about 10% of the measured edge of absorption."], "on_the_method": {"known_error": "In our only tests with gaps over 1 eV in r²SCAN, on three oxides and TiCoSb, whose gaps reach 2.2 eV, it fell short of all 14 measured coefficients, typically by a third."}}, "run_times": {"this_property": ["r²SCAN+SOC single point with band energies, 3 runs (19 atoms, 54 k-points): from 20 s (bands at 30 k-points) to 82 s (bands at 177 k-points) on 16 vCPUs (AMD EPYC), summing to 2.2 min.", "BoltzTraP2, band interpolation and Boltzmann transport (19 atoms, 14 bands, 215 irreducible k-points): 5 s on 4 vCPUs (AMD EPYC).", "BoltzTraP2, band interpolation and search for valleys (19 atoms, 14 bands, 215 irreducible k-points): 3 s on 4 vCPUs (AMD EPYC).", "Together these used 37 vCPU-minutes."]}}